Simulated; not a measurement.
{"series": "on hydroxylated hexagonal La₂O₃(0001), with 10.0 OH per nm²: first a precursor of Al binds at O–H and loses Me as CH₄; and in this step the grafted group loses Me as CH₄ to another O–H", "what_changes": "the rest of the precursor", "about": "These values are gathered from the members' own records, and the series may have further members that aren't given here. A pair of members is compared in the methods that have both. The methods disagree on it if two put it in opposite orders, each by more than any stated margin, and it's otherwise too close to tell if one is within that margin. Signs are counted likewise. A percentage is null where the mean size is within the margin. Agreement between methods doesn't show that they're right.", "quantities": [{"quantity": "the barrier from the lowest earlier minimum on the surface to the saddle, in eV", "methods_and_checks": ["Plane-wave PAW DFT on slabs in the DFT code, with no zero-point terms. A learned potential proposed the structures, r²SCAN+rVV10 converged them, and any other method is a single point on those. This sort of step missed our check against measurements. Against 4 measured apparent activation energies, of silanes with silica's OH and of water with Al–CH₃, with zero-point terms added, r²SCAN+rVV10 was off by 0.27 eV on average (31% of their mean size), and too low in 2. On the same structures the error was 0.26 eV (30%) in HSE06-D3(BJ), 0.28 eV (33%) in rev-vdW-DF2, 0.48 eV (56%) in RPBE. Of 5 differences over 0.3 eV between those cases, r²SCAN+rVV10 had the right sign in 3, and was off by 0.45 eV (55%) on average. One reference was measured in supercritical CO₂, and one is our slope through two measured rates. No barrier of a metal precursor, or on a nitride, was checked. As a rough test of energies, one molecule's ligand exchanges in r²SCAN+rVV10 released this share of a whole cycle's measured heat, which includes the film's condensation: 72% for Al₂O₃. RPBE has no dispersion term, so can put a state that dispersion binds, as it does a large adsorbed molecule, far too high. The methods' agreement is therefore also counted without it."], "members": [{"member": "AlMe₂(OiPr) monomer", "note": "Its own record lists a doubt. Its step draws two distant sites together, and its energies may be far lower at a closer pair.", "r²SCAN+rVV10": 1.5, "HSE06-D3(BJ)": 1.5, "rev-vdW-DF2": 1.39, "RPBE": 1.01, "ωB97M-V": 1.73}, {"member": "AlMe₂Cl monomer", "note": "Its own record lists a doubt.", "r²SCAN+rVV10": 1.86, "HSE06-D3(BJ)": 1.91, "rev-vdW-DF2": 1.76, "RPBE": 1.66, "ωB97M-V": 2.11}, {"member": "AlMe₃ monomer", "note": "Its own record lists a doubt. Its step draws two distant sites together, and its energies may be far lower at a closer pair.", "r²SCAN+rVV10": 1.16, "HSE06-D3(BJ)": 1.18, "rev-vdW-DF2": 1.15, "RPBE": 1.36, "ωB97M-V": 1.27}], "agreement": {"margin": 0.03, "all methods but RPBE": {"on_each_member's_sign": {"agree": 3, "disagree": 0}, "on_each_pair's_order": {"agree": 3, "disagree": 0}}, "all methods": {"on_each_member's_sign": {"agree": 3, "disagree": 0}, "on_each_pair's_order": {"agree": 2, "disagree": 1}}, "HSE06-D3(BJ) against r²SCAN+rVV10": {"on_each_member's_sign": {"agree": 3, "disagree": 0}, "on_each_pair's_order": {"agree": 3, "disagree": 0}, "mean_difference": 0.0233, "mean_absolute_difference_as_percent_of_the_mean_size": 1.5, "mean_absolute_difference_in_changes_between_members_as_percent_of_their_mean_size": 7.1}, "rev-vdW-DF2 against r²SCAN+rVV10": {"on_each_member's_sign": {"agree": 3, "disagree": 0}, "on_each_pair's_order": {"agree": 3, "disagree": 0}, "mean_difference": -0.0733, "mean_absolute_difference_as_percent_of_the_mean_size": 4.9, "mean_absolute_difference_in_changes_between_members_as_percent_of_their_mean_size": 14.3}, "ωB97M-V against r²SCAN+rVV10": {"on_each_member's_sign": {"agree": 3, "disagree": 0}, "on_each_pair's_order": {"agree": 3, "disagree": 0}, "mean_difference": 0.197, "mean_absolute_difference_as_percent_of_the_mean_size": 13.1, "mean_absolute_difference_in_changes_between_members_as_percent_of_their_mean_size": 20.0}, "RPBE against r²SCAN+rVV10": {"on_each_member's_sign": {"agree": 3, "disagree": 0}, "on_each_pair's_order": {"agree": 2, "disagree": 1}, "mean_difference": -0.163, "mean_absolute_difference_as_percent_of_the_mean_size": 19.7, "mean_absolute_difference_in_changes_between_members_as_percent_of_their_mean_size": 98.6}}}, {"quantity": "the largest rise on the whole way from the reactants to the products, any desorption included, in eV", "methods_and_checks": ["Plane-wave PAW DFT on slabs in the DFT code, with no zero-point terms. A learned potential proposed the structures, r²SCAN+rVV10 converged them, and any other method is a single point on those. This sort of step missed our check against measurements. Against 4 measured apparent activation energies, of silanes with silica's OH and of water with Al–CH₃, with zero-point terms added, r²SCAN+rVV10 was off by 0.27 eV on average (31% of their mean size), and too low in 2. On the same structures the error was 0.26 eV (30%) in HSE06-D3(BJ), 0.28 eV (33%) in rev-vdW-DF2, 0.48 eV (56%) in RPBE. Of 5 differences over 0.3 eV between those cases, r²SCAN+rVV10 had the right sign in 3, and was off by 0.45 eV (55%) on average. One reference was measured in supercritical CO₂, and one is our slope through two measured rates. No barrier of a metal precursor, or on a nitride, was checked. As a rough test of energies, one molecule's ligand exchanges in r²SCAN+rVV10 released this share of a whole cycle's measured heat, which includes the film's condensation: 72% for Al₂O₃. RPBE has no dispersion term, so can put a state that dispersion binds, as it does a large adsorbed molecule, far too high. The methods' agreement is therefore also counted without it."], "members": [{"member": "AlMe₂(OiPr) monomer", "note": "Its own record lists a doubt. Its step draws two distant sites together, and its energies may be far lower at a closer pair.", "r²SCAN+rVV10": 1.5, "HSE06-D3(BJ)": 1.5, "rev-vdW-DF2": 1.39, "RPBE": 1.01, "ωB97M-V": 1.73}, {"member": "AlMe₂Cl monomer", "note": "Its own record lists a doubt.", "r²SCAN+rVV10": 1.86, "HSE06-D3(BJ)": 1.91, "rev-vdW-DF2": 1.76, "RPBE": 1.66, "ωB97M-V": 2.11}, {"member": "AlMe₃ monomer", "note": "Its own record lists a doubt. Its step draws two distant sites together, and its energies may be far lower at a closer pair.", "r²SCAN+rVV10": 1.16, "HSE06-D3(BJ)": 1.18, "rev-vdW-DF2": 1.15, "RPBE": 1.36, "ωB97M-V": 1.27}], "agreement": {"margin": 0.03, "all methods but RPBE": {"on_each_member's_sign": {"agree": 3, "disagree": 0}, "on_each_pair's_order": {"agree": 3, "disagree": 0}}, "all methods": {"on_each_member's_sign": {"agree": 3, "disagree": 0}, "on_each_pair's_order": {"agree": 2, "disagree": 1}}, "HSE06-D3(BJ) against r²SCAN+rVV10": {"on_each_member's_sign": {"agree": 3, "disagree": 0}, "on_each_pair's_order": {"agree": 3, "disagree": 0}, "mean_difference": 0.0233, "mean_absolute_difference_as_percent_of_the_mean_size": 1.5, "mean_absolute_difference_in_changes_between_members_as_percent_of_their_mean_size": 7.1}, "rev-vdW-DF2 against r²SCAN+rVV10": {"on_each_member's_sign": {"agree": 3, "disagree": 0}, "on_each_pair's_order": {"agree": 3, "disagree": 0}, "mean_difference": -0.0733, "mean_absolute_difference_as_percent_of_the_mean_size": 4.9, "mean_absolute_difference_in_changes_between_members_as_percent_of_their_mean_size": 14.3}, "ωB97M-V against r²SCAN+rVV10": {"on_each_member's_sign": {"agree": 3, "disagree": 0}, "on_each_pair's_order": {"agree": 3, "disagree": 0}, "mean_difference": 0.197, "mean_absolute_difference_as_percent_of_the_mean_size": 13.1, "mean_absolute_difference_in_changes_between_members_as_percent_of_their_mean_size": 20.0}, "RPBE against r²SCAN+rVV10": {"on_each_member's_sign": {"agree": 3, "disagree": 0}, "on_each_pair's_order": {"agree": 2, "disagree": 1}, "mean_difference": -0.163, "mean_absolute_difference_as_percent_of_the_mean_size": 19.7, "mean_absolute_difference_in_changes_between_members_as_percent_of_their_mean_size": 98.6}}}, {"quantity": "the reaction energy, in eV", "methods_and_checks": ["Plane-wave PAW DFT on slabs in the DFT code, with no zero-point terms. A learned potential proposed the structures, r²SCAN+rVV10 converged them, and any other method is a single point on those. This sort of step missed our check against measurements. Against 4 measured apparent activation energies, of silanes with silica's OH and of water with Al–CH₃, with zero-point terms added, r²SCAN+rVV10 was off by 0.27 eV on average (31% of their mean size), and too low in 2. On the same structures the error was 0.26 eV (30%) in HSE06-D3(BJ), 0.28 eV (33%) in rev-vdW-DF2, 0.48 eV (56%) in RPBE. Of 5 differences over 0.3 eV between those cases, r²SCAN+rVV10 had the right sign in 3, and was off by 0.45 eV (55%) on average. One reference was measured in supercritical CO₂, and one is our slope through two measured rates. No barrier of a metal precursor, or on a nitride, was checked. As a rough test of energies, one molecule's ligand exchanges in r²SCAN+rVV10 released this share of a whole cycle's measured heat, which includes the film's condensation: 72% for Al₂O₃. RPBE has no dispersion term, so can put a state that dispersion binds, as it does a large adsorbed molecule, far too high. The methods' agreement is therefore also counted without it."], "members": [{"member": "AlMe₂(OiPr) monomer", "note": "Its own record lists a doubt. Its step draws two distant sites together, and its energies may be far lower at a closer pair.", "r²SCAN+rVV10": 0.02, "HSE06-D3(BJ)": 0.06, "rev-vdW-DF2": -0.11, "RPBE": -0.89, "ωB97M-V": 0.15}, {"member": "AlMe₂Cl monomer", "note": "Its own record lists a doubt.", "r²SCAN+rVV10": -0.45, "HSE06-D3(BJ)": -0.41, "rev-vdW-DF2": -0.49, "RPBE": -0.85, "ωB97M-V": -0.36}, {"member": "AlMe₃ monomer", "note": "Its own record lists a doubt. Its step draws two distant sites together, and its energies may be far lower at a closer pair.", "r²SCAN+rVV10": -0.42, "HSE06-D3(BJ)": -0.36, "rev-vdW-DF2": -0.55, "RPBE": -1.18, "ωB97M-V": -0.3}], "agreement": {"margin": 0.03, "all methods but RPBE": {"on_each_member's_sign": {"agree": 2, "disagree": 1}, "on_each_pair's_order": {"agree": 2, "disagree": 1}}, "all methods": {"on_each_member's_sign": {"agree": 2, "disagree": 1}, "on_each_pair's_order": {"agree": 1, "disagree": 2}}, "HSE06-D3(BJ) against r²SCAN+rVV10": {"on_each_member's_sign": {"agree": 2, "disagree": 0, "too_close_to_tell": 1}, "on_each_pair's_order": {"agree": 2, "disagree": 0, "too_close_to_tell": 1}, "mean_difference": 0.0467, "mean_absolute_difference_as_percent_of_the_mean_size": 15.7, "mean_absolute_difference_in_changes_between_members_as_percent_of_their_mean_size": 4.3}, "rev-vdW-DF2 against r²SCAN+rVV10": {"on_each_member's_sign": {"agree": 2, "disagree": 0, "too_close_to_tell": 1}, "on_each_pair's_order": {"agree": 2, "disagree": 0, "too_close_to_tell": 1}, "mean_difference": -0.1, "mean_absolute_difference_as_percent_of_the_mean_size": 33.7, "mean_absolute_difference_in_changes_between_members_as_percent_of_their_mean_size": 19.1}, "ωB97M-V against r²SCAN+rVV10": {"on_each_member's_sign": {"agree": 2, "disagree": 0, "too_close_to_tell": 1}, "on_each_pair's_order": {"agree": 2, "disagree": 0, "too_close_to_tell": 1}, "mean_difference": 0.113, "mean_absolute_difference_as_percent_of_the_mean_size": 38.2, "mean_absolute_difference_in_changes_between_members_as_percent_of_their_mean_size": 8.5}, "RPBE against r²SCAN+rVV10": {"on_each_member's_sign": {"agree": 2, "disagree": 0, "too_close_to_tell": 1}, "on_each_pair's_order": {"agree": 1, "disagree": 1, "too_close_to_tell": 1}, "mean_difference": -0.69, "mean_absolute_difference_as_percent_of_the_mean_size": 232.6, "mean_absolute_difference_in_changes_between_members_as_percent_of_their_mean_size": 108.5}}}]}